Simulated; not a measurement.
{"material": "amorphous Si₀.₈Ta₀.₂O₁.₅₃N₀.₃₈ on GaSb", "family": "amorphous insulators on silicon, germanium and other cubic channels", "design": {"channel": "GaSb", "host": "Si", "guest": "Ta", "share": 0.2, "nitrogen": 0.2}, "what": "one cell of amorphous Si₀.₈Ta₀.₂O₁.₅₃N₀.₃₈", "formula": "Ta8N16O60Si32", "method": "Quenched from the melt with the learned potential PET-MAD, which also gave the vibrations, and relaxed with its cell in r²SCAN (our DFT code). The gap with vibrations is from one snapshot, so its difference from the gap at rest is noisy. A gap is at Γ. It passes over one filled level for every 20 anions, and up to as many empty ones that are spread over fewer than ten atoms. The optical permittivity is from r²SCAN in VASP.", "check_against_measurements": {"summary": "This method failed its check, against internal photoemission from one group on 12 channels and photoemission from seven groups on silicon. Between channels, a change in the insulator's conduction edge over the channel's valence edge was 0.68 eV off (root mean square), where 0.5 was allowed and predicting no change gives 0.70. A change of insulator was 0.69 eV off for electrons, against 0.64, and 0.87 for holes, against 0.92. Without silica, both were about twice as far off as predicting no change. Against internal photoemission, the conduction edges of insulators other than silica lay 0.5 eV too low on silicon, on average, and 0.5 eV too high on germanium. Barriers for holes were 0.7 eV too high on average, and Al₂O₃'s and HfO₂'s on silicon 0.9 to 2.3 eV too high. Nine of the alloy channels weren't compared, SiGe among them. The channel's gap, which the barrier for electrons subtracts, is unchecked, as are the density, the permittivity and the bonds.", "properties": {}}, "caveats": ["By our own rule, a cell is partly crystallised if its cations' strongest Bragg peak is over half a perfect crystal's. Glassy ones have 0.15 to 0.4 of it, and some lie between.", "The hybrid's gaps of these glasses can miss those of real films by about 2 eV either way. Silica's is 9.9 eV against a measured 8.9 (Afanas'ev and Stesmans, 2000)."], "quench_ps": 13.8, "partly_crystallised": false, "density_g_cm3": 3.418, "optical_permittivity_zz": 2.66, "gap_ev": {"r2scan": 4.037, "hse06": 5.037, "dielectric_dependent_pbe0": 6.944, "dielectric_dependent_pbe0_with_vibrations": 6.786}, "cations": {"Si": {"anions_around": 3.969, "median_bond_angstrom": 1.63}, "Ta": {"anions_around": 5.125, "median_bond_angstrom": 1.943}}, "largest_force_left_ev_angstrom": 0.055, "structure_from_learned_potential": {"lattice_angstrom": [[11.946, 0.0, 0.0], [0.0, 11.946, 0.0], [0.0, 0.0, 11.946]], "sites_fractional": [["N", 0.1317, 0.6999, 0.5297], ["Si", 0.4546, 0.9995, 0.749], ["N", 0.7191, 0.0571, 0.8453], ["O", 0.8798, 0.6518, 0.8007], ["Si", 0.132, 0.918, 0.7418], ["O", 0.1431, 0.9611, 0.8695], ["Ta", 0.0268, 0.8209, 0.1065], ["O", 0.441, 0.6968, 0.7634], ["Si", 0.3149, 0.7274, 0.7432], ["O", 0.2763, 0.4213, 0.9574], ["O", 0.7484, 0.7335, 0.3908], ["Si", 0.5356, 0.3988, 0.19], ["O", 0.204, 0.7873, 0.0888], ["Ta", 0.5552, 0.0681, 0.3986], ["O", 0.6458, 0.9411, 0.0242], ["O", 0.1818, 0.1446, 0.2228], ["Si", 0.137, 0.7278, 0.6608], ["Si", 0.4012, 0.3701, 0.6498], ["N", 0.9536, 0.0876, 0.2596], ["Ta", 0.2129, 0.6025, 0.2001], ["N", 0.3113, 0.9546, 0.2283], ["N", 0.5863, 0.2628, 0.1855], ["O", 0.9892, 0.7986, 0.2763], ["O", 0.8745, 0.4158, 0.7136], ["O", 0.4952, 0.6791, 0.2983], ["Ta", 0.8124, 0.8287, 0.2718], ["O", 0.3294, 0.0318, 0.7867], ["N", 0.3781, 0.14, 0.3703], ["Si", 0.0948, 0.5891, 0.463], ["O", 0.0198, 0.2379, 0.6391], ["O", 0.8322, 0.4482, 0.4], ["Si", 0.8883, 0.3384, 0.342], ["N", 0.0619, 0.6417, 0.1579], ["O", 0.4721, 0.9047, 0.6528], ["O", 0.4618, 0.4059, 0.0767], ["O", 0.4629, 0.4453, 0.3006], ["O", 0.2198, 0.1667, 0.9201], ["Si", 0.5941, 0.874, 0.5974], ["Ta", 0.2136, 0.3154, 0.8618], ["N", 0.0723, 0.3549, 0.8232], ["O", 0.5521, 0.1832, 0.5086], ["Si", 0.5783, 0.2066, 0.6381], ["Si", 0.0703, 0.0902, 0.17], ["O", 0.3312, 0.5885, 0.0869], ["Si", 0.7137, 0.2057, 0.2279], ["Si", 0.2974, 0.2339, 0.4495], ["Ta", 0.7881, 0.5505, 0.7201], ["O", 0.2792, 0.7216, 0.2898], ["O", 0.6241, 0.5044, 0.207], ["O", 0.5979, 0.7471, 0.5506], ["O", 0.015, 0.3644, 0.3003], ["Si", 0.7896, 0.1452, 0.7554], ["O", 0.8045, 0.306, 0.2404], ["O", 0.1113, 0.0304, 0.6717], ["Si", 0.609, 0.0309, 0.9297], ["Si", 0.8901, 0.5379, 0.4792], ["O", 0.7094, 0.2123, 0.6695], ["O", 0.216, 0.6357, 0.74], ["O", 0.6234, 0.9749, 0.5111], ["O", 0.8474, 0.8647, 0.841], ["Si", 0.5477, 0.5562, 0.3129], ["Si", 0.9423, 0.7691, 0.8351], ["O", 0.3074, 0.3205, 0.7362], ["Si", 0.5834, 0.9207, 0.14], ["Si", 0.3819, 0.4914, 0.0079], ["N", 0.701, 0.119, 0.3424], ["N", 0.039, 0.8051, 0.7346], ["O", 0.219, 0.3084, 0.3681], ["O", 0.8401, 0.6766, 0.206], ["O", 0.4551, 0.5332, 0.901], ["O", 0.688, 0.8744, 0.6952], ["O", 0.8391, 0.9301, 0.391], ["O", 0.8459, 0.0365, 0.6887], ["Si", 0.6834, 0.6642, 0.4837], ["Si", 0.9649, 0.6625, 0.2555], ["N", 0.8808, 0.913, 0.1297], ["O", 0.7615, 0.1245, 0.1249], ["O", 0.5158, 0.1113, 0.709], ["O", 0.3766, 0.1665, 0.142], ["O", 0.4755, 0.9155, 0.3764], ["Si", 0.5088, 0.1597, 0.1203], ["O", 0.88, 0.2425, 0.4356], ["Si", 0.088, 0.1324, 0.5846], ["Si", 0.498, 0.5652, 0.7761], ["O", 0.9624, 0.6193, 0.3872], ["Si", 0.9665, 0.3125, 0.7434], ["N", 0.7916, 0.6, 0.5629], ["Si", 0.8791, 0.0562, 0.1307], ["O", 0.5167, 0.9588, 0.8611], ["O", 0.5472, 0.1367, 0.9915], ["N", 0.1671, 0.5339, 0.3576], ["O", 0.2083, 0.1692, 0.5334], ["Si", 0.2421, 0.9165, 0.1095], ["O", 0.4205, 0.5018, 0.6801], ["O", 0.0094, 0.5027, 0.5359], ["Si", 0.2519, 0.0372, 0.8988], ["O", 0.9951, 0.7674, 0.9594], ["O", 0.3643, 0.3262, 0.5276], ["O", 0.5252, 0.323, 0.6764], ["N", 0.6382, 0.5575, 0.7594], ["Ta", 0.8824, 0.0837, 0.3991], ["O", 0.3087, 0.9768, 0.0048], ["N", 0.1079, 0.9625, 0.1208], ["Si", 0.148, 0.4021, 0.3036], ["O", 0.5433, 0.044, 0.1926], ["O", 0.8812, 0.2261, 0.8083], ["Si", 0.3127, 0.0989, 0.2474], ["O", 0.9823, 0.1252, 0.0657], ["O", 0.6123, 0.5604, 0.4326], ["O", 0.6679, 0.8722, 0.2306], ["Ta", 0.4057, 0.8175, 0.2778], ["O", 0.0086, 0.0721, 0.4921], ["O", 0.479, 0.8357, 0.1349], ["Si", 0.7751, 0.9473, 0.7664], ["O", 0.1975, 0.4373, 0.1817], ["N", 0.2437, 0.8356, 0.6949]]}, "structure_after_r2scan": {"lattice_angstrom": [[11.742, 0.077, 0.215], [0.077, 11.963, -0.224], [0.215, -0.224, 12.22]], "sites_fractional": [["N", 0.1334, 0.6957, 0.5362], ["Si", 0.4541, 0.0034, 0.7558], ["N", 0.7158, 0.0591, 0.8429], ["O", 0.8802, 0.6542, 0.7958], ["Si", 0.129, 0.9215, 0.7425], ["O", 0.1327, 0.9714, 0.8674], ["Ta", 0.0341, 0.8161, 0.1031], ["O", 0.4395, 0.6953, 0.7729], ["Si", 0.3138, 0.7273, 0.746], ["O", 0.2766, 0.4229, 0.9591], ["O", 0.7429, 0.7366, 0.3893], ["Si", 0.5371, 0.3993, 0.1839], ["O", 0.2091, 0.7945, 0.0698], ["Ta", 0.5497, 0.0637, 0.4027], ["O", 0.6485, 0.9416, 0.0176], ["O", 0.1793, 0.1439, 0.2335], ["Si", 0.1364, 0.727, 0.6646], ["Si", 0.4008, 0.369, 0.6526], ["N", 0.948, 0.0873, 0.2653], ["Ta", 0.2227, 0.5893, 0.2057], ["N", 0.3148, 0.9554, 0.2199], ["N", 0.5859, 0.2629, 0.1876], ["O", 0.9912, 0.8001, 0.2717], ["O", 0.873, 0.4169, 0.7084], ["O", 0.5031, 0.6834, 0.287], ["Ta", 0.8121, 0.8264, 0.2731], ["O", 0.3244, 0.0359, 0.7894], ["N", 0.3793, 0.1374, 0.3717], ["Si", 0.0972, 0.5892, 0.4632], ["O", 0.0162, 0.2349, 0.6456], ["O", 0.8345, 0.455, 0.3873], ["Si", 0.8899, 0.3374, 0.3389], ["N", 0.0762, 0.638, 0.1606], ["O", 0.4739, 0.9089, 0.6585], ["O", 0.4706, 0.4018, 0.0695], ["O", 0.4566, 0.4558, 0.2888], ["O", 0.2096, 0.1751, 0.9217], ["Si", 0.5962, 0.8752, 0.5975], ["Ta", 0.2082, 0.3202, 0.8634], ["N", 0.0662, 0.3613, 0.8248], ["O", 0.543, 0.171, 0.5196], ["Si", 0.5782, 0.2013, 0.6429], ["Si", 0.0689, 0.0899, 0.1797], ["O", 0.3404, 0.5837, 0.0899], ["Si", 0.7113, 0.2039, 0.2317], ["Si", 0.2966, 0.2319, 0.4551], ["Ta", 0.7904, 0.5551, 0.711], ["O", 0.2797, 0.7212, 0.282], ["O", 0.6312, 0.4994, 0.2032], ["O", 0.5922, 0.7464, 0.5532], ["O", 0.0208, 0.3578, 0.2979], ["Si", 0.7898, 0.1445, 0.7568], ["O", 0.8066, 0.3001, 0.2419], ["O", 0.1098, 0.0261, 0.6663], ["Si", 0.6071, 0.0313, 0.9303], ["Si", 0.8892, 0.5422, 0.4702], ["O", 0.7129, 0.2, 0.664], ["O", 0.2144, 0.6357, 0.7394], ["O", 0.6205, 0.9675, 0.5061], ["O", 0.8398, 0.8655, 0.8457], ["Si", 0.5501, 0.5594, 0.3048], ["Si", 0.9394, 0.7708, 0.8376], ["O", 0.3073, 0.3199, 0.7397], ["Si", 0.5888, 0.9212, 0.1339], ["Si", 0.388, 0.4857, 0.0054], ["N", 0.6954, 0.1216, 0.3448], ["N", 0.0357, 0.8087, 0.7376], ["O", 0.221, 0.3073, 0.3775], ["O", 0.8465, 0.6712, 0.2097], ["O", 0.4599, 0.5274, 0.8992], ["O", 0.6959, 0.8782, 0.6865], ["O", 0.8355, 0.9332, 0.3868], ["O", 0.8574, 0.0343, 0.6964], ["Si", 0.679, 0.6646, 0.48], ["Si", 0.9729, 0.6628, 0.2557], ["N", 0.8864, 0.9091, 0.1314], ["O", 0.7597, 0.1174, 0.1306], ["O", 0.5151, 0.1163, 0.722], ["O", 0.3746, 0.1701, 0.1502], ["O", 0.471, 0.9148, 0.3699], ["Si", 0.5088, 0.1595, 0.1243], ["O", 0.8773, 0.2492, 0.4342], ["Si", 0.0832, 0.1279, 0.5859], ["Si", 0.4972, 0.564, 0.7768], ["O", 0.9678, 0.6257, 0.3863], ["Si", 0.9611, 0.3159, 0.7467], ["N", 0.7876, 0.6036, 0.5554], ["Si", 0.88, 0.0513, 0.1357], ["O", 0.513, 0.9608, 0.8636], ["O", 0.545, 0.1381, 0.9957], ["N", 0.1721, 0.5292, 0.3585], ["O", 0.205, 0.1659, 0.5335], ["Si", 0.2443, 0.9217, 0.1033], ["O", 0.4188, 0.5013, 0.6832], ["O", 0.0061, 0.5029, 0.5266], ["Si", 0.2427, 0.0449, 0.8997], ["O", 0.9935, 0.7657, 0.9577], ["O", 0.3627, 0.3241, 0.5333], ["O", 0.5278, 0.3233, 0.6752], ["N", 0.6391, 0.5603, 0.7522], ["Ta", 0.8752, 0.0877, 0.4029], ["O", 0.3023, 0.9891, 0.0011], ["N", 0.1076, 0.9617, 0.1292], ["Si", 0.1548, 0.3952, 0.3068], ["O", 0.5438, 0.0439, 0.189], ["O", 0.8713, 0.2343, 0.8114], ["Si", 0.3132, 0.0982, 0.2501], ["O", 0.9848, 0.1251, 0.078], ["O", 0.6072, 0.5634, 0.4241], ["O", 0.6723, 0.8749, 0.2226], ["Ta", 0.4073, 0.818, 0.2684], ["O", 0.0006, 0.0741, 0.4942], ["O", 0.4863, 0.8331, 0.1287], ["Si", 0.778, 0.9473, 0.7662], ["O", 0.2102, 0.4235, 0.1874], ["N", 0.2445, 0.8347, 0.6992]]}, "run_times": ["r²SCAN and HSE06 on the channel's crystal in our DFT code (8 atoms): 64 s on 16 vCPUs (AMD EPYC).", "melt, quench and vibrations of the glass with PET-MAD, 6 runs (116 atoms): 1,273 to 3,053 s each on 4 vCPUs (AMD EPYC, Intel Xeon).", "r²SCAN relaxation of the glass in our DFT code, 6 runs (116 atoms): 181 to 275 s each on 16 vCPUs (AMD EPYC, Intel Xeon).", "levels of the glass in our DFT code, once with HSE06 and twice with dielectric-dependent PBE0, 6 runs (116 atoms): 162 to 408 s each on 16 vCPUs (AMD EPYC, Intel Xeon).", "melt and quench of the insulator on the channel with PET-MAD, 10 runs (273 atoms): 1,223 to 1,454 s each on 16 vCPUs (AMD EPYC).", "r²SCAN relaxation of the stack in our DFT code, 10 runs (273 atoms): 373 to 966 s each on 16 vCPUs (AMD EPYC, Intel Xeon)."]}